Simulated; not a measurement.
{"formula": "TiFeRuGe", "space_group": "F-43m", "property": "electronic permittivity and Born charges", "method": {"name": "HSE06 perturbation theory, with the ions held, on the structure from r²SCAN", "program": "dft", "known_error": "In our tests of HSE06 on 19 crystals without moments, the electronic permittivity was typically 2% from the measured one, and at worst 35% too low."}, "notes": ["The indices and the reflectance, at normal incidence, hold well below the gap and above the vibrations, and the polarisability is by Clausius and Mossotti's relation.", "The structure's stability wasn't tested in HSE06.", "The remaining notes are on the crystal's structure and ground state.", "r²SCAN puts the magnetic metals Cr, Fe and Co too low in energy beside many of their compounds, so one that has been made can seem unstable, most of all where that element is among its competing phases.", "In an intermetallic compound, boride, carbide or silicide of a transition metal, the gap in r²SCAN can be too wide as well as too narrow."], "caution": "Some of these results are doubtful; see the notes after them.", "structure": {"cell": {"a": 5.907}, "sites": [["Ti", "4a", 0, 0, 0], ["Fe", "4c", 0.25, 0.25, 0.25], ["Ru", "4d", 0.75, 0.75, 0.75], ["Ge", "4b", 0.5, 0.5, 0.5]], "relaxed_in": "r²SCAN", "starting_structure": "a calculated one from the Open Quantum Materials Database"}, "values": {"electronic_permittivity": 19.9, "refractive_index": 4.46, "principal_refractive_indices": [4.456, 4.456, 4.456], "birefringence": 0.0, "reflectance_below_the_gap": 0.401, "electronic_polarisability_Å3_per_formula_unit": 10.6, "electronic_permittivity_tensor": [[19.9, 0, 0], [0, 19.9, 0], [0, 0, 19.9]], "born_charges_e": [{"site": "Ti", "mean": 5.39}, {"site": "Fe", "mean": -3.58}, {"site": "Ru", "mean": -6.03}, {"site": "Ge", "mean": 4.22}]}, "ground_state": {"method": "r²SCAN", "program": "dft", "energy_above_hull_meV_per_atom": 84, "magnetic_order": "none"}, "notes_on_the_results": {"notes": ["Where the gap without exact exchange is narrow or closed, as it is here, HSE06's electronic permittivity can be far off."]}, "run_times": {"this_property": ["HSE06 single point (4 atoms, 6×6×6 k-mesh): 6 s on 16 vCPUs (AMD EPYC).", "HSE06 DFPT permittivity and Born charges with their ground state (4 atoms, 6×6×6 k-mesh, further k-points of its own for the field's response): 2.0 min on 16 vCPUs (Intel Xeon).", "Together these used 34 vCPU-minutes."]}}